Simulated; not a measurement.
{"formula": "Dy3AgGeS7", "space_group": "P6_3", "property": "point defect", "of": {"defect": "F on S's site", "site": ["S", "6c", 0.107, 0.275, 0.9366]}, "method": {"name": "HSE06 supercell at one k-point, with the atoms held where r²SCAN left them after a search in PBEsol, and corrected for its size", "program": "VASP 6.6.1, with our DFT code for the band gap and the permittivities, and pydefect 0.10.1 for the correction"}, "notes": ["Only the nearest neighbours are listed, so longer bonds may be left out.", "The remaining notes are on the crystal's structure and ground state.", "Dy is calculated as trivalent, with its 4f electrons held in the core, so their moment and levels are left out. Its PAW file is pslibrary's, regenerated with an added f projector that was set by agreement with VASP.", "r²SCAN puts Cu's and Ag's filled d levels too high, so such a compound's gap is typically 0.6 to 1.1 eV too narrow, and can close."], "caution": "Some of these results are doubtful; see the notes after them.", "structure": {"cell": {"a": 9.981, "c": 5.774}, "sites": [["Ag", "2a", 0, 0, 0], ["Dy", "6c", 0.1332, 0.361, 0.3978], ["Ge", "2b", "1/3", "2/3", 0.813], ["S", "2b", "1/3", "2/3", 0.1919], ["S", "6c", 0.107, 0.275, 0.9366], ["S", "6c", 0.1016, 0.5807, 0.6514]], "relaxed_in": "r²SCAN", "starting_structure": "a guess, made by putting other elements into another crystal's structure, and relaxing or resizing it with learned potentials"}, "values": {"host_band_gap_eV": 2.92, "stable_charges": [1, 0, -1], "transition_levels": [{"charges": "+1/0", "above_valence_band_eV": 2.26, "below_conduction_band_eV": 0.67}, {"charges": "0/-1", "above_valence_band_eV": 2.33, "below_conduction_band_eV": 0.59}]}, "ground_state": {"method": "r²SCAN", "program": "our DFT code", "energy_above_hull_meV_per_atom": 10, "magnetic_order_without_4f_moments": "none"}, "notes_on_the_results": {"notes": ["Charges from +1 to −1 were calculated, in a supercell of 48 atoms whose images lie 10.0 Å apart. There, at one mean-value k-point, away from Γ, VASP relaxed 13 defect structures with PBEsol, and then, with r²SCAN, the best at each charge that the defect held. A relaxation stops, often at its first step in the second functional, once it is predicted to gain under 4 meV more in the first or 8 meV in the second, and that gain is counted. One that runs out of steps may have up to 50 meV left. The size correction (after Kumagai and Oba) uses a static permittivity of 15.8 to 16.3 by axis. Of three sites it is on the one that is lowest at a charge of +1, by 0.26 and 0.65 eV in PBEsol. Its other charges were started only there, and on another site its levels may differ.", "VASP then ran HSE06 on four of the defect's structures and on the perfect cell, with the atoms held. Those are the states that were stable in r²SCAN or might become so, and the hybrid hasn't tested any other charge. The valence-band top is the perfect cell's highest level, moved by r²SCAN's step from its k-point to the true top, and the gap of 2.9 eV is HSE06's by our DFT code. The 4f electrons of Dy are held in the core, so any band edge, level or trapping that they would bring is left out.", "As the Fermi level rises through the gap, the defect's charge goes from +1 to 0, then −1. (+1/0) lies 2.26 eV above the valence-band top and 0.67 eV below the conduction-band bottom. (0/−1) lies 2.33 eV above the valence-band top and 0.59 eV below the conduction-band bottom.", "Counting from the valence-band top, the study from r²SCAN's energies, in the same gap, has (+1/0) at 2.13 eV; (0/−1) unsettled at 2.39 eV. That study's energy at a charge of 0 isn't plain r²SCAN's, whose self-interaction tends to spread a carrier. The trapped electron's energy is taken from its orbital, as calculated in the same structure without that carrier. Not all of that study's levels are settled.", "At a charge of +1, it has 2 Dy at 2.25 Å and 1 Ag at 2.60 Å, where S had 1 Ag at 2.42 Å and 4 Dy at 2.77 to 3.20 Å (of which 2 Dy are now 3.95 to 4.08 Å away), and lies 0.9 Å off the site. At a charge of 0, with one unpaired electron and 48% of the atoms' spin on one Dy and one Ag, it has 2 Dy at 2.16 to 2.23 Å, where S had 1 Ag at 2.42 Å and 4 Dy at 2.77 to 3.20 Å (of which 1 Ag is now 2.76 Å away and 2 Dy are now 4.19 to 4.22 Å away), and lies 1.2 Å off the site. At a charge of −1, it has 2 Dy at 2.21 Å and 1 Ag at 2.64 Å, where S had 1 Ag at 2.42 Å and 4 Dy at 2.77 to 3.20 Å (of which 2 Dy are now 4.10 Å away), and lies 1.0 Å off the site, and one S atom has moved 0.9 Å towards the defect's site.", "With self-interaction taken out, the study in r²SCAN traps an electron 0.79 eV from the conduction-band bottom, at a charge of 0. Methods can differ by half an eV or more on such a carrier, even on one structure.", "The charge 0 is stable by only 0.04 eV, which is within this method's error, so it may not be stable at all. HSE06 often makes so wide a gap too narrow, by a few tenths of an eV or, in the widest, by over 2 eV, so levels may lie further from one edge or both than is given, and one just inside the true gap may be missed."], "on_the_method": {"known_error": "Twenty donors' levels were 0.13 eV from measured ones on average, but the eight deeper than 0.1 eV were 0.3 off and the worst 1.2."}}, "run_times": {"this_property": ["Our DFT code, r²SCAN single point (24 atoms, 36 k-points): 14 s on 4 vCPUs (AMD EPYC).", "Our DFT code, HSE06 single point with band energies (24 atoms, 36 k-points, bands at 4 k-points): 11 min on 16 vCPUs (Intel Xeon).", "Our DFT code, r²SCAN single point with band energies (24 atoms, 45 k-points, bands at 4 k-points): 22 s on 4 vCPUs (AMD EPYC).", "Our DFT code, r²SCAN DFPT Γ-point phonons, permittivity and Born charges with their ground state (24 atoms, 45 k-points, 288-point k-mesh for the field's response in a reduced basis): 26 min on 16 vCPUs (Intel Xeon).", "pydefect, finite-size charge corrections, 17 runs: 2 to 3 s each on 4 vCPUs (AMD EPYC), summing to 41 s.", "Its runs, timed or not, include those on the perfect crystal, and the semilocal search for the defect's structures."]}}